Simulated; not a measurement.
{"material": "amorphous SiO₂/largely crystalline HfO₂ with an oxide layer of 75% Sc and 25% Ga", "family": "dipole layers between amorphous silica and largely crystalline hafnia", "design": {"dopant": "Ga", "codopant": "Sc", "share": 75}, "added_cations_1e14_per_cm2": {"Ga": 1.81, "Sc": 5.44}, "method": "Learned potentials made this structure. NEP89 quenched the two films, and PET-MAD relaxed them, and then, with every mass set to 25 u, melted the middle of the stack at 5000 K, held it at 3200 K for 4.5 ps, cooled it to 1400 K in 9 ps and then to 100 K, and relaxed it. r²SCAN at 500 eV (PAW, Γ point, dipole correction) then relaxed it for up to 12 steps, towards 0.12 eV/Å. Atoms tagged 0 stayed where the potentials put them, and those tagged 2 moved as one body. The undoped stacks' and crystalline oxides' values were calculated beforehand in the DFT code, with the same PAW files. A threshold shift is the vacuum step of a blank, which is the same stack with a layer of HfO₂, less this stack's.", "check_against_measurements": "This method missed its check: for six elements, differences between mean shifts were 0.32 V off, where 0.25 was allowed and predicting no change gives 0.44. That supports a large change's direction, and not its size. The other quantities are unchecked. No measured shift was compared for Ga. Measured with Sc alone, in other stacks: −0.05 V for a whole film of its oxide, with fixed charge taken out (Adachi et al., ECS Transactions 11(4), 157, 2007).", "limits": "There is no silicon channel, gate metal or fixed charge, and the layer was put at the interface by hand. The potentials have no explicit long-range electrostatics. PET-MAD's energies favour large dipoles more than r²SCAN's do, so it probably exaggerates differences between layers. The slab's free faces can set its gap. The melt's height is fixed by an assumed volume for each oxide, which the added thickness mostly repeats.", "note": "This is one small glass. Its step scatters from glass to glass by 0.6 to 1.2 V, depending on the layer, so only the mean of many is a prediction. A state's shares are as the DFT code divides it among the atoms, and another division would give other shares.", "zero_of_the_shifts": "The blank only adds HfO₂ to HfO₂, which should shift nothing, yet its vacuum step lies 0.26 ± 0.05 V from that of the stack with no layer, for an unknown cause. So the zero of these shifts is unsure by about that much, and those from the blank were mostly more negative than the measured ones. This layer's mean shift is negative from the blank and positive from the stack with no layer, so the calculation doesn't show which way it moves a threshold.", "threshold_shift_of_all_cells_V": {"mean": -0.206, "standard_error": 0.065, "cells": 125, "mean_from_the_stack_with_no_layer": 0.062}, "r2SCAN": {"vacuum_step_hafnia_less_silica_eV": -1.151, "slab_gap_eV": 3.78, "highest_filled_state_shares": {"O": 0.94, "Si": 0.0, "Hf": 0.04, "Sc": 0.01, "Ga": 0.01}, "lowest_empty_state_shares": {"O": 0.42, "Si": 0.0, "Hf": 0.58, "Sc": 0.0, "Ga": 0.0}, "threshold_shift_V": -0.419, "largest_force_left_eV_per_angstrom": 0.061, "dopants": {"Ga": {"effective_coordination_number": 3.57, "oxygen_bond_angstrom": 1.855, "share_of_its_oxygens_on_Si": 0.75, "share_of_its_oxygens_on_Hf": 0.25}, "Sc": {"effective_coordination_number": 4.52, "oxygen_bond_angstrom": 2.044, "share_of_its_oxygens_on_Si": 0.35, "share_of_its_oxygens_on_Hf": 0.62}}, "Si_O_Si_bridges": 43, "oxygens_on_one_Si": 10, "O_O_bonds": 0}, "structure_from_the_learned_potentials": {"cell_angstrom": [10.5, 10.5, 29.0], "elements": "O Si Si O O Si Si O O Si O O O O O O Si Si O O O O O Si O O O O O Si O O Si Si Si O O O O O Si O Si O O Si O Si O O O O O O Si Si Si O Si O Si O O O O O Si Si Si O O O O O O O Hf O O Hf Hf O Hf O Hf O O Hf O O O Hf O O Hf O Hf O O Hf O O O O Hf O O O Hf Hf O O O Hf O Hf O Hf O O O Hf O Hf O Hf O O O Hf O O Hf O O Hf O Hf O O O Hf O O O O O O Sc Ga O Ga O O Sc O Sc O O O Sc O Sc Sc", "tags": "01110110100100100000110011110000010110001101001101000110001101001101100012212112121121211212222111121122221221122221211121122112121112212211212211111111111111111111", "positions_angstrom": [[3.617, 1.126, 7.598], [3.525, 0.141, 14.01], [0.086, 1.664, 11.952], [7.996, 0.672, 10.604], [2.63, 7.328, 5.772], [7.121, 5.466, 11.654], [2.877, 1.984, 11.695], [6.095, 4.151, 6.009], [7.654, 6.415, 12.887], [1.507, 3.139, 6.394], [9.418, 0.23, 6.226], [1.921, 8.049, 10.276], [2.141, 4.634, 6.155], [0.182, 6.115, 6.218], [6.123, 2.914, 10.393], [10.441, 2.784, 6.062], [6.279, 2.517, 6.199], [1.749, 6.162, 6.548], [7.219, 9.412, 7.077], [8.988, 1.961, 8.148], [4.078, 3.014, 12.073], [4.164, 1.28, 14.931], [2.459, 2.173, 5.498], [8.832, 9.543, 7.178], [6.348, 4.334, 12.537], [4.685, 8.404, 11.337], [8.962, 7.691, 11.085], [3.017, 5.993, 11.763], [9.32, 8.074, 6.782], [2.61, 7.685, 8.867], [4.846, 8.746, 6.538], [6.202, 2.205, 7.798], [6.778, 5.261, 6.999], [8.306, 7.89, 12.55], [9.443, 6.507, 7.154], [10.352, 1.538, 10.336], [6.33, 1.736, 12.806], [1.699, 2.822, 7.989], [9.465, 6.393, 8.785], [7.808, 2.2, 5.747], [1.723, 6.919, 11.455], [6.066, 6.26, 10.746], [3.26, 8.761, 6.315], [0.444, 6.013, 11.006], [5.09, 1.649, 5.482], [9.194, 1.832, 6.524], [2.905, 1.655, 10.11], [5.4, 8.506, 12.788], [9.324, 9.931, 8.677], [8.45, 5.107, 10.819], [3.969, 6.852, 9.181], [2.619, 8.9, 7.793], [6.53, 4.688, 8.499], [1.598, 7.665, 12.904], [5.677, 2.944, 11.947], [3.077, 2.262, 8.625], [6.088, 8.315, 7.445], [6.265, 6.781, 6.954], [9.495, 6.297, 10.377], [3.102, 0.614, 12.507], [3.602, 1.123, 5.968], [1.427, 2.567, 12.131], [8.343, 5.433, 6.654], [1.749, 6.509, 8.155], [6.984, 8.855, 12.523], [9.233, 8.429, 13.718], [5.746, 3.326, 8.876], [9.138, 0.901, 9.443], [5.161, 7.432, 10.114], [5.972, 8.356, 9.077], [3.092, 10.142, 5.465], [4.138, 3.494, 8.726], [4.962, 3.942, 18.646], [0.22, 7.869, 21.512], [0.268, 9.62, 23.466], [7.63, 0.989, 18.068], [1.634, 9.618, 21.992], [10.376, 9.704, 15.672], [6.595, 7.799, 18.275], [6.883, 2.611, 22.01], [8.301, 7.722, 19.314], [5.472, 0.866, 21.522], [6.45, 2.72, 17.944], [6.6, 9.808, 16.242], [9.475, 4.362, 23.102], [2.019, 9.591, 19.897], [8.327, 9.616, 23.532], [8.759, 4.477, 19.652], [9.467, 6.136, 18.771], [7.994, 4.361, 21.723], [6.904, 2.347, 15.931], [6.883, 6.112, 22.01], [3.07, 9.616, 23.526], [8.329, 6.116, 23.532], [1.634, 2.617, 21.989], [3.644, 6.3, 17.825], [2.974, 7.698, 19.342], [0.123, 6.172, 15.975], [7.384, 2.7, 19.914], [6.886, 9.613, 22.005], [4.376, 9.294, 18.944], [10.339, 0.52, 18.585], [5.513, 2.612, 23.482], [5.467, 4.361, 21.524], [1.633, 6.118, 21.991], [2.749, 7.869, 21.708], [7.855, 4.246, 17.892], [7.997, 7.863, 21.718], [9.473, 7.864, 23.102], [3.079, 4.556, 19.399], [5.072, 1.167, 18.385], [5.469, 7.857, 21.523], [8.328, 2.611, 23.535], [9.475, 0.865, 23.101], [5.514, 6.11, 23.482], [8.731, 2.602, 14.973], [0.217, 4.367, 21.51], [3.265, 0.619, 19.312], [0.156, 0.184, 12.566], [7.812, 7.153, 15.613], [0.27, 2.618, 23.467], [0.861, 2.368, 17.91], [7.58, 9.687, 19.872], [4.216, 4.366, 23.104], [5.512, 9.614, 23.473], [8.474, 9.032, 15.689], [1.774, 6.068, 19.913], [2.751, 0.866, 21.706], [9.934, 2.869, 19.309], [4.216, 7.865, 23.104], [1.848, 4.16, 17.768], [9.083, 8.667, 17.667], [8.81, 1.073, 19.643], [2.747, 4.37, 21.708], [0.269, 6.116, 23.468], [6.203, 9.9, 18.233], [0.222, 0.871, 21.51], [4.217, 0.864, 23.102], [2.171, 0.803, 17.68], [2.342, 2.537, 19.784], [8.0, 0.864, 21.715], [5.576, 5.94, 18.355], [3.07, 2.617, 23.518], [3.07, 6.119, 23.523], [5.088, 7.131, 13.609], [7.204, 5.992, 19.925], [4.318, 6.174, 20.023], [10.175, 2.524, 16.268], [0.688, 9.282, 13.826], [3.228, 6.517, 13.506], [4.935, 9.765, 13.685], [7.989, 0.908, 12.414], [2.428, 9.708, 14.653], [8.256, 4.493, 14.974], [0.678, 9.545, 17.496], [2.961, 5.796, 15.043], [8.962, 5.714, 16.57], [5.868, 5.405, 16.46], [8.082, 0.492, 14.278], [1.738, 7.928, 17.739], [1.939, 6.037, 16.645], [9.301, 2.34, 12.802], [6.071, 0.816, 14.911], [6.568, 5.796, 14.77]]}, "structure_after_r2SCAN": {"cell_angstrom": [10.5, 10.5, 29.0], "elements": "O Si Si O O Si Si O O Si O O O O O O Si Si O O O O O Si O O O O O Si O O Si Si Si O O O O O Si O Si O O Si O Si O O O O O O Si Si Si O Si O Si O O O O O Si Si Si O O O O O O O Hf O O Hf Hf O Hf O Hf O O Hf O O O Hf O O Hf O Hf O O Hf O O O O Hf O O O Hf Hf O O O Hf O Hf O Hf O O O Hf O Hf O Hf O O O Hf O O Hf O O Hf O Hf O O O Hf O O O O O O Sc Ga O Ga O O Sc O Sc O O O Sc O Sc Sc", "tags": "01110110100100100000110011110000010110001101001101000110001101001101100012212112121121211212222111121122221221122221211121122112121112212211212211111111111111111111", "positions_angstrom": [[3.617, 1.126, 7.598], [3.498, 0.138, 13.994], [0.091, 1.683, 11.886], [7.995, 0.671, 10.556], [2.63, 7.328, 5.772], [7.114, 5.445, 11.622], [2.872, 1.962, 11.683], [6.095, 4.151, 6.009], [7.642, 6.407, 12.839], [1.507, 3.139, 6.394], [9.418, 0.23, 6.226], [1.909, 8.035, 10.271], [2.141, 4.634, 6.155], [0.182, 6.115, 6.218], [6.132, 2.918, 10.379], [10.441, 2.784, 6.062], [6.279, 2.517, 6.199], [1.749, 6.162, 6.548], [7.219, 9.412, 7.077], [8.988, 1.961, 8.148], [4.07, 2.99, 12.068], [4.159, 1.319, 14.832], [2.459, 2.173, 5.498], [8.832, 9.543, 7.178], [6.333, 4.323, 12.515], [4.677, 8.384, 11.327], [8.909, 7.676, 11.019], [3.018, 5.924, 11.671], [9.32, 8.074, 6.782], [2.61, 7.685, 8.867], [4.846, 8.746, 6.538], [6.202, 2.205, 7.798], [6.778, 5.261, 6.999], [8.282, 7.878, 12.492], [9.443, 6.507, 7.154], [10.368, 1.556, 10.276], [6.327, 1.702, 12.715], [1.699, 2.822, 7.989], [9.465, 6.393, 8.785], [7.808, 2.2, 5.747], [1.735, 6.884, 11.434], [6.058, 6.236, 10.719], [3.26, 8.761, 6.315], [0.422, 6.011, 11.023], [5.09, 1.649, 5.482], [9.194, 1.832, 6.524], [2.913, 1.636, 10.098], [5.379, 8.483, 12.783], [9.324, 9.931, 8.677], [8.444, 5.074, 10.8], [3.969, 6.852, 9.181], [2.619, 8.9, 7.793], [6.53, 4.688, 8.499], [1.681, 7.621, 12.891], [5.663, 2.933, 11.92], [3.077, 2.262, 8.625], [6.088, 8.315, 7.445], [6.265, 6.781, 6.954], [9.483, 6.275, 10.368], [3.058, 0.578, 12.481], [3.602, 1.123, 5.968], [1.431, 2.572, 12.1], [8.343, 5.433, 6.654], [1.749, 6.509, 8.155], [6.965, 8.844, 12.525], [9.265, 8.405, 13.611], [5.746, 3.326, 8.876], [9.144, 0.9, 9.42], [5.162, 7.424, 10.106], [5.972, 8.356, 9.077], [3.092, 10.142, 5.465], [4.138, 3.494, 8.726], [4.913, 4.162, 18.46], [0.222, 8.051, 21.23], [0.27, 9.802, 23.185], [7.626, 1.224, 17.776], [1.636, 9.8, 21.71], [10.333, 9.847, 15.454], [6.602, 8.01, 18.052], [6.885, 2.794, 21.729], [8.311, 7.89, 19.056], [5.474, 1.048, 21.24], [6.438, 3.067, 17.605], [6.604, 9.892, 16.049], [9.477, 4.545, 22.821], [2.032, 9.792, 19.611], [8.329, 9.798, 23.25], [8.817, 4.628, 19.393], [9.478, 6.304, 18.491], [7.996, 4.544, 21.442], [6.902, 2.486, 15.635], [6.885, 6.295, 21.728], [3.072, 9.798, 23.244], [8.331, 6.298, 23.25], [1.636, 2.8, 21.707], [3.858, 6.925, 17.352], [2.98, 7.934, 19.037], [0.25, 6.371, 15.706], [7.382, 2.925, 19.631], [6.888, 9.796, 21.724], [4.415, 9.54, 18.759], [10.335, 0.732, 18.265], [5.515, 2.794, 23.201], [5.47, 4.543, 21.242], [1.635, 6.3, 21.71], [2.751, 8.051, 21.426], [8.174, 4.214, 17.58], [8.0, 8.046, 21.437], [9.475, 8.047, 22.82], [3.098, 4.66, 19.246], [5.094, 1.407, 18.081], [5.471, 8.039, 21.242], [8.33, 2.794, 23.254], [9.477, 1.047, 22.819], [5.516, 6.292, 23.201], [8.779, 2.68, 14.814], [0.22, 4.549, 21.229], [3.329, 0.814, 19.059], [0.121, 0.196, 12.48], [7.785, 7.166, 15.522], [0.272, 2.8, 23.186], [0.904, 2.548, 17.704], [7.606, 9.885, 19.606], [4.218, 4.548, 22.822], [5.514, 9.796, 23.191], [8.461, 9.098, 15.527], [1.832, 6.255, 19.62], [2.754, 1.048, 21.424], [10.018, 3.021, 19.142], [4.218, 8.047, 22.822], [1.916, 4.372, 17.583], [9.091, 8.845, 17.454], [8.798, 1.279, 19.333], [2.749, 4.552, 21.426], [0.271, 6.298, 23.187], [6.226, 10.136, 18.006], [0.224, 1.054, 21.228], [4.22, 1.047, 22.821], [2.217, 1.001, 17.436], [2.348, 2.695, 19.559], [8.002, 1.046, 21.434], [5.54, 6.214, 18.091], [3.073, 2.799, 23.237], [3.073, 6.301, 23.242], [5.102, 7.087, 13.576], [7.226, 6.137, 19.627], [4.304, 6.352, 19.682], [10.272, 2.689, 16.042], [0.704, 9.281, 13.721], [3.279, 6.387, 13.422], [4.881, 9.733, 13.66], [8.018, 0.903, 12.345], [2.389, 9.745, 14.677], [8.356, 4.576, 14.76], [0.758, 9.78, 17.216], [3.07, 5.585, 14.93], [9.123, 5.784, 16.342], [6.054, 5.087, 16.442], [8.103, 0.506, 14.17], [1.672, 8.093, 17.523], [2.033, 6.196, 16.454], [9.3, 2.38, 12.695], [6.073, 0.897, 14.759], [6.615, 5.739, 14.714]]}, "run_times": ["melt and quench of 2 cells with the learned potential PET-MAD, 64 runs (164 atoms): 4,152 to 5,146 s each on 4 vCPUs (AMD EPYC).", "r²SCAN relaxation, 127 runs (164 atoms): 97 to 1,127 s each on 16 vCPUs (AMD EPYC, Intel Xeon).", "HSE06 single point, 4 runs (164 atoms): 407 to 981 s each on 16 vCPUs (AMD EPYC, Intel Xeon)."]}